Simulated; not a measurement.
{"formula": "Sr3SnO", "space_group": "Pm-3m", "property": "shifts of the vibrations at Γ with pressure", "method": {"name": "harmonic modes at Γ, from force constants by displacements in r²SCAN+rVV10, in cells with 2% less and more volume, with the shape and atoms relaxed", "program": "The DFT code, with our own scripts for the modes and their slopes", "known_error": "In our only test on a metal, Sb, the slope was nearly twice the measured one, while in 14 insulators without moments, half of 62 measured slopes, all under 10 cm⁻¹ per GPa, were met within 0.4."}, "notes": ["A Grüneisen parameter is −d ln ν/d ln V, and a slope is that times the frequency over the bulk modulus, both at zero pressure and 0 K.", "In our tests, two codes' Grüneisen parameters differed by up to 0.15 for lines above 170 cm⁻¹, and mostly by up to 0.4 for those from 90 to 150, and none under 90 was compared. For a line near 90 cm⁻¹ that pressure softens fast, they were −5.9 and −4.4.", "The k-points can move a metal's low modes far: in our tests a denser mesh raised one by half in one metal, and made a large imaginary one real in another.", "The values leave out spin–orbit coupling."], "caution": "Some of these results are doubtful; see the notes after them.", "values": {"highest_mode_slope_cm-1_per_GPa": 10.2, "highest_mode_gruneisen_parameter": 1.98, "least_gruneisen_parameter_of_modes_from_50_cm-1": 0.5, "modes": [{"frequency_cm-1": 87, "symmetry": "T2u", "allowed_in": "neither Raman nor infrared", "gruneisen_parameter": 0.5, "slope_cm-1_per_GPa": 0.9, "kinetic_energy_and_motion": "Sr 100%"}, {"frequency_cm-1": 90, "symmetry": "T1u", "allowed_in": "infrared", "gruneisen_parameter": 2.2, "slope_cm-1_per_GPa": 3.9, "kinetic_energy_and_motion": "Sn 70%, Sr 30%"}, {"frequency_cm-1": 164, "symmetry": "T1u", "allowed_in": "infrared", "gruneisen_parameter": 1.3, "slope_cm-1_per_GPa": 4.3, "kinetic_energy_and_motion": "Sr 100%"}, {"frequency_cm-1": 259, "symmetry": "T1u", "allowed_in": "infrared", "gruneisen_parameter": 1.98, "slope_cm-1_per_GPa": 10.2, "kinetic_energy_and_motion": "O 96%; stretches Sr–O"}], "bulk_modulus_GPa": 50}, "structure": {"cell": {"a": 5.122}, "sites": [["Sr", "3c", 0, 0.5, 0.5], ["Sn", "1a", 0, 0, 0], ["O", "1b", 0.5, 0.5, 0.5]], "relaxed_in": "r²SCAN+rVV10", "starting_structure": "a calculated one from the Materials Project"}, "ground_state": {"method": "r²SCAN+rVV10", "program": "dft", "energy_above_hull_meV_per_atom": 0, "magnetic_order": "none"}, "notes_on_the_results": {"notes": ["If it's really a metal, free electrons largely hide the infrared lines.", "A separate calculation of its harmonic spectrum, by frozen waves, found no imaginary mode at its own wavevectors.", "The remaining notes are on the crystal's structure and ground state.", "The ground state's bands, in r²SCAN+rVV10, touch or overlap only slightly, and that functional can close a real gap."]}, "run_times": {"this_property": ["r²SCAN+rVV10 relaxation in a fixed cell, 3 runs (5 atoms, 686 k-points, 1 step): 7 to 17 s each on 4 vCPUs, summing to 41 s.", "r²SCAN+rVV10 finite-difference Γ-point phonons with their ground state, 3 runs (5 atoms, 686 k-points): 22 to 41 s each on 16 vCPUs (AMD EPYC), summing to 85 s.", "Together these used 25 vCPU-minutes."]}}